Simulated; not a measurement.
{"formula": "Rb6Si10O23", "space_group": "Amm2", "property": "electric field gradients and quadrupole couplings", "method": {"name": "r²SCAN", "program": "dft", "known_error": "In our tests on 74 crystals, 83 quadrupole couplings of various elements lay typically 10% from the measured ones, and within 25% four times in five, though small ones can be far off."}, "notes": ["The gradients are for atoms at rest. Vzz is the tensor's principal value of largest size. A coupling is the size of eQVzz/h, for the isotope's tabulated quadrupole moment Q (Stone, IAEA, INDC(NDS)-0833, 2021). A site's number counts its element's sites in the structure's order.", "The remaining notes are on the crystal's structure and ground state.", "The gap in r²SCAN is typically 20 to 30% too narrow, by our tests."], "caution": "Some of these results are doubtful; see the notes after them.", "structure": {"cell": {"a": 8.06, "b": 16.308, "c": 9.344}, "sites": [["Rb", "2a", 0, 0, 0], ["Rb", "2b", 0.5, 0, 0.0076], ["Rb", "4d", 0, 0.1215, 0.6356], ["Rb", "4e", 0.5, 0.1189, 0.6487], ["Si", "4c", 0.1997, 0, 0.3559], ["Si", "8f", 0.1906, 0.1955, 0.9734], ["Si", "8f", 0.3119, 0.1731, 0.2745], ["O", "2a", 0, 0, 0.3256], ["O", "4c", 0.2481, 0, 0.5184], ["O", "4d", 0, 0.1872, 0.0346], ["O", "4e", 0.5, 0.1854, 0.3337], ["O", "8f", 0.1906, 0.2147, 0.3906], ["O", "8f", 0.2493, 0.1208, 0.881], ["O", "8f", 0.2705, 0.077, 0.2582], ["O", "8f", 0.2999, 0.2159, 0.1191]], "relaxed_in": "r²SCAN", "starting_structure": "a measured one from the Crystallography Open Database"}, "values": {"sites": {"Rb1": {"Vzz_1e21_V_per_m2": 4.17, "asymmetry": 0.9, "Vzz_axis": "along c (towards a neighbouring O)", "isotope": "87Rb", "quadrupole_coupling_size_MHz": 13.5, "highest_NQR_line_MHz": 7.6}, "Rb2": {"Vzz_1e21_V_per_m2": 3.8, "asymmetry": 0.35, "Vzz_axis": "along c", "isotope": "87Rb", "quadrupole_coupling_size_MHz": 12.3, "highest_NQR_line_MHz": 6.26}, "Rb3": {"Vzz_1e21_V_per_m2": 3.03, "asymmetry": 0.34, "Vzz_axis": "towards a neighbouring O", "isotope": "87Rb", "quadrupole_coupling_size_MHz": 9.79, "highest_NQR_line_MHz": 4.99}, "Rb4": {"Vzz_1e21_V_per_m2": 3.92, "asymmetry": 0.2, "Vzz_axis": "at 71° to its shortest bond (to O)", "isotope": "87Rb", "quadrupole_coupling_size_MHz": 12.6, "highest_NQR_line_MHz": 6.36}, "Si1": {"Vzz_1e21_V_per_m2": -4.79, "asymmetry": 0.1}, "Si2": {"Vzz_1e21_V_per_m2": -4.96, "asymmetry": 0.08}, "Si3": {"Vzz_1e21_V_per_m2": 0.87, "asymmetry": 0.69}, "O1": {"Vzz_1e21_V_per_m2": 9.09, "asymmetry": 0.01, "isotope": "17O", "quadrupole_coupling_size_MHz": 5.63, "highest_NQR_line_MHz": 1.69}, "O2": {"Vzz_1e21_V_per_m2": 3.65, "asymmetry": 0.29, "isotope": "17O", "quadrupole_coupling_size_MHz": 2.26, "highest_NQR_line_MHz": 0.667}, "O3": {"Vzz_1e21_V_per_m2": 8.02, "asymmetry": 0.32, "isotope": "17O", "quadrupole_coupling_size_MHz": 4.96, "highest_NQR_line_MHz": 1.46}, "O4": {"Vzz_1e21_V_per_m2": 7.99, "asymmetry": 0.24, "isotope": "17O", "quadrupole_coupling_size_MHz": 4.95, "highest_NQR_line_MHz": 1.47}, "O5": {"Vzz_1e21_V_per_m2": 7.85, "asymmetry": 0.36, "isotope": "17O", "quadrupole_coupling_size_MHz": 4.86, "highest_NQR_line_MHz": 1.42}, "O6": {"Vzz_1e21_V_per_m2": 3.66, "asymmetry": 0.14, "isotope": "17O", "quadrupole_coupling_size_MHz": 2.27, "highest_NQR_line_MHz": 0.678}, "O7": {"Vzz_1e21_V_per_m2": 8.05, "asymmetry": 0.31, "isotope": "17O", "quadrupole_coupling_size_MHz": 4.98, "highest_NQR_line_MHz": 1.47}, "O8": {"Vzz_1e21_V_per_m2": 7.96, "asymmetry": 0.38, "isotope": "17O", "quadrupole_coupling_size_MHz": 4.93, "highest_NQR_line_MHz": 1.44}}}, "ground_state": {"method": "r²SCAN", "program": "dft", "energy_above_hull_meV_per_atom": 0, "magnetic_order": "none"}, "notes_on_the_results": {"notes": ["Where the asymmetry is near 1, Vzz's sign and axis say little."]}, "run_times": {"this_property": ["r²SCAN single point with electric field gradients (39 atoms, 72 k-points): 17 s on 16 vCPUs (AMD EPYC)."]}}